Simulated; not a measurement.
{"formula": "SrTiO3", "space_group": "I4/mcm", "property": "point defect", "of": {"defect": "N on O's site", "site": ["O", "4a", 0, 0, 0.25]}, "method": {"name": "HSE06 supercell at one k-point, with the atoms held where r²SCAN left them after a search in PBEsol, and corrected for its size", "program": "VASP 6.6.1, with our DFT code for the band gap and the permittivities, and pydefect 0.10.1 for the correction", "known_error": "Only two deep acceptors' levels were checked, which were 0.06 and 0.13 eV deeper than measured."}, "notes": ["In such a compound of Ti, HSE06's gap may be too wide as well as too narrow, and the levels' depths err with it.", "The remaining notes are on the crystal's structure and ground state.", "The gap in r²SCAN is typically 20 to 30% too narrow, by our tests."], "caution": "Some of these results are doubtful; see the notes after them.", "values": {"host_band_gap_eV": 3.39, "stable_charges": null, "transition_levels": [{"charges": "+3/+2", "above_valence_band_eV": 1.11, "below_conduction_band_eV": 2.28}, {"charges": "+2/-1", "above_valence_band_eV": null, "below_conduction_band_eV": null}]}, "structure": {"cell": {"a": 5.518, "c": 7.827}, "sites": [["Sr", "4b", 0, 0.5, 0.25], ["Ti", "4c", 0, 0, 0], ["O", "4a", 0, 0, 0.25], ["O", "8h", 0.2333, 0.7333, 0]], "relaxed_in": "r²SCAN", "starting_structure": "a calculated one from the Materials Project"}, "ground_state": {"method": "r²SCAN", "program": "our DFT code", "energy_above_hull_meV_per_atom": 0, "magnetic_order": "none"}, "notes_on_the_results": {"notes": ["By its imaginary polar vibration the perfect crystal would distort at 0 K, and these numbers are for the undistorted form.", "Charges from +3 to −1 were calculated, in a supercell of 60 atoms whose images lie 9.6 Å apart. There, at one mean-value k-point, away from Γ, VASP relaxed 16 defect structures with PBEsol, and then, with r²SCAN, the best at each charge that the defect held. A relaxation stops, often at its first step in the second functional, once it is predicted to gain under 4 meV more in the first or 8 meV in the second, and that gain is counted. One that runs out of steps may have up to 50 meV left. The size correction (after Kumagai and Oba) uses a static permittivity taken as over 200. In our DFT code's perturbation theory with r²SCAN a polar vibration is imaginary, at 88i cm⁻¹, so the crystal has no static permittivity of its own, and that vibration is taken as real and very soft. Of two sites it is on the one that is lowest at a charge of −1, by 0.01 eV in PBEsol. Its other charges were started only there, and on another site its levels may differ.", "VASP then ran HSE06 on five of the defect's structures and on the perfect cell, with the atoms held. Those are the states that were stable in r²SCAN or might become so, and the hybrid hasn't tested any other charge. The valence-band top is the perfect cell's highest level, moved by r²SCAN's step from its k-point to the true top, and the gap of 3.4 eV is HSE06's by our DFT code.", "The study in r²SCAN has these doubts. The closed shell at a charge of +1 came out unstable beside a stable open one, from whose structure it wasn't started. So a lower form or spin of it may have been missed, and its energy and levels aren't settled. That charge may be the lowest in mid-gap, so the energy there isn't settled. The hybrid ran only on its structures, so a level beside a charge of +1 isn't settled here either.", "As the Fermi level rises through the gap, the defect's charge seems to go from +3 to +2, then −1. (+3/+2) lies 1.11 eV above the valence-band top and 2.28 eV below the conduction-band bottom. (+2/−1) isn't settled, and came out 1.58 eV above the valence-band top and 1.81 eV below the conduction-band bottom. It takes more than one electron at once (negative U), and there the charge +1 lies 0.35 eV higher and 0 lies 0.23 eV higher.", "Counting from the valence-band top, the study from r²SCAN's energies, in the same gap, has (+3/+2) at 1.12 eV; (+2/−1) at 1.46 eV. Not all of that study's levels are settled.", "At a charge of −1, it has 2 Ti at 1.87 Å, where O had 2 Ti at 1.96 Å. At a charge of +2, with one unpaired electron and 58% of the atoms' spin on one N, it has 1 O at 1.36 Å and 2 Ti at 2.07 to 2.15 Å, where O had 2 Ti at 1.96 Å, and one O atom has moved 1.4 Å towards the defect's site. At a charge of +3, with two unpaired electrons and 82% of the atoms' spin on one N and one O, it has 1 O at 1.28 Å, where O had 2 Ti at 1.96 Å (of which 2 Ti are now 2.22 Å away), and lies 0.3 Å off the site, and one O atom has moved 1.3 Å towards the defect's site.", "At a charge of +3, HSE06 leaves a force of 1.0 eV/Å, net of any in the perfect cell, on an atom, so that state might gain up to some tenths of an eV by relaxing.", "No charge more positive than +3 was calculated, though it may reach one, so a level may be missing. Each charge's spin was chosen in PBEsol, at a k-point that splits degenerate levels, so a higher one may be the true one. Only the nearest neighbours are listed, so longer bonds may be left out."]}, "run_times": {"this_property": ["Our DFT code, r²SCAN single point, 2 runs (10 atoms): 5 s (75 k-points) and 8 s (7×7×7 k-mesh) on 4 vCPUs (AMD EPYC).", "Our DFT code, HSE06 single point with band energies (10 atoms, 75 k-points, bands at 3 k-points): 20 s on 16 vCPUs (AMD EPYC).", "Our DFT code, r²SCAN single point with band energies (10 atoms, 6×6×6 k-mesh, bands at 4 k-points): 7 s on 4 vCPUs (AMD EPYC).", "Our DFT code, r²SCAN DFPT Γ-point phonons, permittivity and Born charges with their ground state (10 atoms, 5×5×5 k-mesh, further k-points of its own for the field's response): 16 s on 16 vCPUs (AMD EPYC).", "pydefect, finite-size charge corrections, 21 runs: 2 to 4 s each on 4 vCPUs (AMD EPYC), summing to 53 s.", "Its runs, timed or not, include those on the perfect crystal, and the semilocal search for the defect's structures."]}}